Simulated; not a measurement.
{"series": "Responses to fields and strains: GaN with n Li on cation sites and 2n Ti on cation sites, in a cell of 48 formula units, stress-free", "what_changes": "the number n", "about": "These values are gathered from the members' own records, and the series may have further members that aren't given here. A pair of members is compared in the methods that have both. The methods disagree on it if two put it in opposite orders, each by more than any stated margin, and it's otherwise too close to tell if one is within that margin. Signs are counted likewise. A percentage is null where the mean size is within the margin. Agreement between methods doesn't show that they're right.", "quantities": [{"quantity": "the wurtzite phase's static permittivity along c", "methods_and_checks": ["DFT, for one domain at 0 K, from structures that the learned potential PET-MAD proposed. Each functional has its own relaxations. Against measurements, the static permittivity of stress-free cells in r²SCAN+rVV10 had errors of +0 to +1% (2 values) in GaN."], "members": [{"member": "n = 0 (Ga48N48)", "r²SCAN+rVV10": 10.54, "r²SCAN": 10.63, "PBEsol": 11.19, "LDA": 10.7, "HSE06": 10.28}, {"member": "n = 1 (Ga45Ti2LiN48)", "r²SCAN+rVV10": 11.18, "r²SCAN": 11.27, "PBEsol": 11.9, "LDA": 11.43, "HSE06": 10.92}, {"member": "n = 2 (Ga42Ti4Li2N48)", "r²SCAN+rVV10": 11.59, "r²SCAN": 11.69, "PBEsol": 12.36, "LDA": 11.89, "HSE06": 11.32}, {"member": "n = 4 (Ga36Ti8Li4N48)", "r²SCAN+rVV10": 12.47, "r²SCAN": 12.56, "PBEsol": 13.36, "LDA": 12.95, "HSE06": 12.18}, {"member": "n = 6 (Ga30Ti12Li6N48)", "r²SCAN+rVV10": 16.18, "r²SCAN": 16.76, "PBEsol": 17.2, "LDA": 16.62, "HSE06": 16.33}], "agreement": {"margin": 0.05, "all methods": {"on_each_member's_sign": {"agree": 5, "disagree": 0}, "on_each_pair's_order": {"agree": 10, "disagree": 0}}, "r²SCAN against r²SCAN+rVV10": {"on_each_member's_sign": {"agree": 5, "disagree": 0}, "on_each_pair's_order": {"agree": 10, "disagree": 0}, "mean_difference": 0.19, "mean_absolute_difference_as_percent_of_the_mean_size": 1.5, "mean_absolute_difference_in_changes_between_members_as_percent_of_their_mean_size": 7.9}, "PBEsol against r²SCAN+rVV10": {"on_each_member's_sign": {"agree": 5, "disagree": 0}, "on_each_pair's_order": {"agree": 10, "disagree": 0}, "mean_difference": 0.81, "mean_absolute_difference_as_percent_of_the_mean_size": 6.5, "mean_absolute_difference_in_changes_between_members_as_percent_of_their_mean_size": 7.2}, "LDA against r²SCAN+rVV10": {"on_each_member's_sign": {"agree": 5, "disagree": 0}, "on_each_pair's_order": {"agree": 10, "disagree": 0}, "mean_difference": 0.326, "mean_absolute_difference_as_percent_of_the_mean_size": 2.6, "mean_absolute_difference_in_changes_between_members_as_percent_of_their_mean_size": 6.6}, "HSE06 against r²SCAN+rVV10": {"on_each_member's_sign": {"agree": 5, "disagree": 0}, "on_each_pair's_order": {"agree": 10, "disagree": 0}, "mean_difference": -0.186, "mean_absolute_difference_as_percent_of_the_mean_size": 2.0, "mean_absolute_difference_in_changes_between_members_as_percent_of_their_mean_size": 7.1}}}, {"quantity": "the wurtzite phase's e33, in C/m²", "methods_and_checks": ["DFT, for one domain at 0 K, from structures that the learned potential PET-MAD proposed. Each functional has its own relaxations. This quantity wasn't checked against measurements in GaN."], "members": [{"member": "n = 0 (Ga48N48)", "r²SCAN+rVV10": 0.79, "r²SCAN": 0.73, "PBEsol": 0.75, "LDA": 0.81, "HSE06": 0.77}, {"member": "n = 1 (Ga45Ti2LiN48)", "r²SCAN+rVV10": 0.83, "r²SCAN": 0.76, "PBEsol": 0.8, "LDA": 0.87, "HSE06": 0.8}, {"member": "n = 2 (Ga42Ti4Li2N48)", "r²SCAN+rVV10": 0.83, "r²SCAN": 0.76, "PBEsol": 0.81, "LDA": 0.87, "HSE06": 0.79}, {"member": "n = 4 (Ga36Ti8Li4N48)", "r²SCAN+rVV10": 1.07, "r²SCAN": 0.98, "PBEsol": 1.06, "LDA": 1.15, "HSE06": 0.98}, {"member": "n = 6 (Ga30Ti12Li6N48)", "r²SCAN+rVV10": 1.38, "r²SCAN": 1.16, "PBEsol": 1.33, "LDA": 1.52, "HSE06": 0.91}], "agreement": {"margin": 0.015, "all methods": {"on_each_member's_sign": {"agree": 5, "disagree": 0}, "on_each_pair's_order": {"agree": 8, "disagree": 1, "too_close_to_tell": 1}}, "r²SCAN against r²SCAN+rVV10": {"on_each_member's_sign": {"agree": 5, "disagree": 0}, "on_each_pair's_order": {"agree": 9, "disagree": 0, "too_close_to_tell": 1}, "mean_difference": -0.102, "mean_absolute_difference_as_percent_of_the_mean_size": 10.4, "mean_absolute_difference_in_changes_between_members_as_percent_of_their_mean_size": 23.9}, "PBEsol against r²SCAN+rVV10": {"on_each_member's_sign": {"agree": 5, "disagree": 0}, "on_each_pair's_order": {"agree": 9, "disagree": 0, "too_close_to_tell": 1}, "mean_difference": -0.03, "mean_absolute_difference_as_percent_of_the_mean_size": 3.1, "mean_absolute_difference_in_changes_between_members_as_percent_of_their_mean_size": 7.0}, "LDA against r²SCAN+rVV10": {"on_each_member's_sign": {"agree": 5, "disagree": 0}, "on_each_pair's_order": {"agree": 9, "disagree": 0, "too_close_to_tell": 1}, "mean_difference": 0.064, "mean_absolute_difference_as_percent_of_the_mean_size": 6.5, "mean_absolute_difference_in_changes_between_members_as_percent_of_their_mean_size": 19.7}, "HSE06 against r²SCAN+rVV10": {"on_each_member's_sign": {"agree": 5, "disagree": 0}, "on_each_pair's_order": {"agree": 8, "disagree": 1, "too_close_to_tell": 1}, "mean_difference": -0.13, "mean_absolute_difference_as_percent_of_the_mean_size": 13.3, "mean_absolute_difference_in_changes_between_members_as_percent_of_their_mean_size": 67.6}}}, {"quantity": "the wurtzite phase's d33 with its plane clamped, in pm/V", "methods_and_checks": ["DFT, for one domain at 0 K, from structures that the learned potential PET-MAD proposed. Each functional has its own relaxations. This quantity wasn't checked against measurements in GaN."], "members": [{"member": "n = 0 (Ga48N48)", "r²SCAN+rVV10": 1.96, "r²SCAN": 1.82, "PBEsol": 1.96, "LDA": 1.98, "HSE06": 1.92}, {"member": "n = 1 (Ga45Ti2LiN48)", "r²SCAN+rVV10": 2.22, "r²SCAN": 2.06, "PBEsol": 2.26, "LDA": 2.29, "HSE06": 2.14}, {"member": "n = 2 (Ga42Ti4Li2N48)", "r²SCAN+rVV10": 2.34, "r²SCAN": 2.17, "PBEsol": 2.41, "LDA": 2.44, "HSE06": 2.24}, {"member": "n = 4 (Ga36Ti8Li4N48)", "r²SCAN+rVV10": 3.55, "r²SCAN": 3.28, "PBEsol": 3.74, "LDA": 3.85, "HSE06": 3.23}, {"member": "n = 6 (Ga30Ti12Li6N48)", "r²SCAN+rVV10": 5.85, "r²SCAN": 4.92, "PBEsol": 6.09, "LDA": 6.75, "HSE06": 3.89}], "agreement": {"margin": 0.05, "all methods": {"on_each_member's_sign": {"agree": 5, "disagree": 0}, "on_each_pair's_order": {"agree": 10, "disagree": 0}}, "r²SCAN against r²SCAN+rVV10": {"on_each_member's_sign": {"agree": 5, "disagree": 0}, "on_each_pair's_order": {"agree": 10, "disagree": 0}, "mean_difference": -0.334, "mean_absolute_difference_as_percent_of_the_mean_size": 10.5, "mean_absolute_difference_in_changes_between_members_as_percent_of_their_mean_size": 18.6}, "PBEsol against r²SCAN+rVV10": {"on_each_member's_sign": {"agree": 5, "disagree": 0}, "on_each_pair's_order": {"agree": 10, "disagree": 0}, "mean_difference": 0.108, "mean_absolute_difference_as_percent_of_the_mean_size": 3.4, "mean_absolute_difference_in_changes_between_members_as_percent_of_their_mean_size": 6.9}, "LDA against r²SCAN+rVV10": {"on_each_member's_sign": {"agree": 5, "disagree": 0}, "on_each_pair's_order": {"agree": 10, "disagree": 0}, "mean_difference": 0.278, "mean_absolute_difference_as_percent_of_the_mean_size": 8.7, "mean_absolute_difference_in_changes_between_members_as_percent_of_their_mean_size": 21.8}, "HSE06 against r²SCAN+rVV10": {"on_each_member's_sign": {"agree": 5, "disagree": 0}, "on_each_pair's_order": {"agree": 10, "disagree": 0}, "mean_difference": -0.5, "mean_absolute_difference_as_percent_of_the_mean_size": 15.7, "mean_absolute_difference_in_changes_between_members_as_percent_of_their_mean_size": 44.8}}}, {"quantity": "the wurtzite phase's thickness coupling kt², in %", "methods_and_checks": ["DFT, for one domain at 0 K, from structures that the learned potential PET-MAD proposed. Each functional has its own relaxations. This quantity wasn't checked against measurements in GaN."], "members": [{"member": "n = 0 (Ga48N48)", "r²SCAN+rVV10": 1.6, "r²SCAN": 1.4, "PBEsol": 1.5, "LDA": 1.7, "HSE06": 1.6}, {"member": "n = 1 (Ga45Ti2LiN48)", "r²SCAN+rVV10": 1.8, "r²SCAN": 1.6, "PBEsol": 1.7, "LDA": 1.9, "HSE06": 1.7}, {"member": "n = 2 (Ga42Ti4Li2N48)", "r²SCAN+rVV10": 1.9, "r²SCAN": 1.6, "PBEsol": 1.7, "LDA": 2.0, "HSE06": 1.7}, {"member": "n = 4 (Ga36Ti8Li4N48)", "r²SCAN+rVV10": 3.3, "r²SCAN": 2.8, "PBEsol": 3.2, "LDA": 3.7, "HSE06": 2.8}, {"member": "n = 6 (Ga30Ti12Li6N48)", "r²SCAN+rVV10": 5.3, "r²SCAN": 3.7, "PBEsol": 5.0, "LDA": 6.5, "HSE06": 2.4}], "agreement": {"margin": 0.15, "all methods": {"on_each_member's_sign": {"agree": 5, "disagree": 0}, "on_each_pair's_order": {"agree": 6, "disagree": 1, "too_close_to_tell": 3}}, "r²SCAN against r²SCAN+rVV10": {"on_each_member's_sign": {"agree": 5, "disagree": 0}, "on_each_pair's_order": {"agree": 9, "disagree": 0, "too_close_to_tell": 1}, "mean_difference": -0.56, "mean_absolute_difference_as_percent_of_the_mean_size": 20.1, "mean_absolute_difference_in_changes_between_members_as_percent_of_their_mean_size": 34.8}, "PBEsol against r²SCAN+rVV10": {"on_each_member's_sign": {"agree": 5, "disagree": 0}, "on_each_pair's_order": {"agree": 9, "disagree": 0, "too_close_to_tell": 1}, "mean_difference": -0.16, "mean_absolute_difference_as_percent_of_the_mean_size": 5.8, "mean_absolute_difference_in_changes_between_members_as_percent_of_their_mean_size": 5.6}, "LDA against r²SCAN+rVV10": {"on_each_member's_sign": {"agree": 5, "disagree": 0}, "on_each_pair's_order": {"agree": 9, "disagree": 0, "too_close_to_tell": 1}, "mean_difference": 0.38, "mean_absolute_difference_as_percent_of_the_mean_size": 13.7, "mean_absolute_difference_in_changes_between_members_as_percent_of_their_mean_size": 28.1}, "HSE06 against r²SCAN+rVV10": {"on_each_member's_sign": {"agree": 5, "disagree": 0}, "on_each_pair's_order": {"agree": 6, "disagree": 1, "too_close_to_tell": 3}, "mean_difference": -0.74, "mean_absolute_difference_as_percent_of_the_mean_size": 26.6, "mean_absolute_difference_in_changes_between_members_as_percent_of_their_mean_size": 69.7}}}, {"quantity": "the wurtzite phase's C33, in GPa", "methods_and_checks": ["DFT, for one domain at 0 K, from structures that the learned potential PET-MAD proposed. Each functional has its own relaxations. Against measurements, the stiffness of stress-free cells in r²SCAN+rVV10 had errors of −2 to +5% (5 values) in GaN."], "members": [{"member": "n = 0 (Ga48N48)", "r²SCAN+rVV10": 404.0, "r²SCAN": 399.0, "PBEsol": 382.0, "LDA": 409.0, "HSE06": 401.0}, {"member": "n = 1 (Ga45Ti2LiN48)", "r²SCAN+rVV10": 375.0, "r²SCAN": 371.0, "PBEsol": 354.0, "LDA": 379.0, "HSE06": 373.0}, {"member": "n = 2 (Ga42Ti4Li2N48)", "r²SCAN+rVV10": 355.0, "r²SCAN": 351.0, "PBEsol": 334.0, "LDA": 357.0, "HSE06": 354.0}, {"member": "n = 4 (Ga36Ti8Li4N48)", "r²SCAN+rVV10": 300.0, "r²SCAN": 299.0, "PBEsol": 282.0, "LDA": 298.0, "HSE06": 302.0}, {"member": "n = 6 (Ga30Ti12Li6N48)", "r²SCAN+rVV10": 236.0, "r²SCAN": 236.0, "PBEsol": 218.0, "LDA": 224.0, "HSE06": 234.0}], "agreement": {"margin": 1.5, "all methods": {"on_each_member's_sign": {"agree": 5, "disagree": 0}, "on_each_pair's_order": {"agree": 10, "disagree": 0}}, "r²SCAN against r²SCAN+rVV10": {"on_each_member's_sign": {"agree": 5, "disagree": 0}, "on_each_pair's_order": {"agree": 10, "disagree": 0}, "mean_difference": -2.8, "mean_absolute_difference_as_percent_of_the_mean_size": 0.8, "mean_absolute_difference_in_changes_between_members_as_percent_of_their_mean_size": 3.2}, "PBEsol against r²SCAN+rVV10": {"on_each_member's_sign": {"agree": 5, "disagree": 0}, "on_each_pair's_order": {"agree": 10, "disagree": 0}, "mean_difference": -20.0, "mean_absolute_difference_as_percent_of_the_mean_size": 6.0, "mean_absolute_difference_in_changes_between_members_as_percent_of_their_mean_size": 2.7}, "LDA against r²SCAN+rVV10": {"on_each_member's_sign": {"agree": 5, "disagree": 0}, "on_each_pair's_order": {"agree": 10, "disagree": 0}, "mean_difference": -0.6, "mean_absolute_difference_as_percent_of_the_mean_size": 1.5, "mean_absolute_difference_in_changes_between_members_as_percent_of_their_mean_size": 9.7}, "HSE06 against r²SCAN+rVV10": {"on_each_member's_sign": {"agree": 5, "disagree": 0}, "on_each_pair's_order": {"agree": 10, "disagree": 0}, "mean_difference": -1.2, "mean_absolute_difference_as_percent_of_the_mean_size": 0.6, "mean_absolute_difference_in_changes_between_members_as_percent_of_their_mean_size": 2.7}}}]}